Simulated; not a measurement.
{"formula": "Ta4AlC3", "space_group": "P6_3/mmc", "property": "the optical frequencies, with the atoms that move in each", "method": {"name": "lattice dynamics at Γ, starting from the crystal as relaxed in revPBE+D3", "program": "our DFT code", "run_in": "revPBE+D3", "as_run": ["Our DFT code calculated the vibrations at Γ by perturbation theory in revPBE+D3, for the relaxed crystal."], "in_general": "The harmonic frequencies at the zone centre of the primitive cell are calculated in the ground state's own method and magnetic order, for a metal or an insulator. They leave out the longitudinal shift, anharmonicity and the rest of the zone, so they can't show that a crystal is stable. Against 15 or more crystals' measurements, r²SCAN's and HSE06's highest frequency was typically 2 or 3% off, more if soft. Our DFT code gives the force constants, or VASP the forces on displaced atoms, from which our own scripts take them. The scripts impose the crystal's symmetry and the acoustic sum rule, and find the modes.", "caveats": ["Two forms have this group. This is α, of the Ti₄AlN₃ type, and β is calculated apart."]}, "notes": ["Our DFT code calculated the vibrations at Γ by perturbation theory in revPBE+D3, for the relaxed crystal."], "values": {"lowest_optical_vibration_at_Γ_in_cm⁻¹": 43, "highest_vibration_at_Γ_without_the_longitudinal_shift_in_cm⁻¹": 701}, "structure": {"cell": {"a": 3.103, "c": 23.93}, "sites": [["Ta", "4e", 0, 0, 0.1584], ["Ta", "4f", "1/3", "2/3", 0.0553], ["Al", "2c", "1/3", "2/3", 0.25], ["C", "2a", 0, 0, 0], ["C", "4f", "1/3", "2/3", 0.6084]], "relaxed_in": "revPBE+D3", "starting_structure": "a measured one from the Crystallography Open Database"}, "notes_on_the_results": {"notes": ["Optical vibrations at Γ in cm⁻¹, each with the element that has the largest share of its kinetic energy: 43 (×2, 95% Ta), 62 (95% Ta), 68 (×2, 91% Ta), 86 (×2, 97% Ta), 101 (91% Ta), 123 (×2, 93% Ta), 130 (×2, 96% Ta), 131 (×2, 99% Ta), 134 (97% Ta), 136 (×2, 100% Ta), 179 (95% Ta), 193 (×2, 90% Al), 193 (×2, 90% Al), 196 (100% Ta), 210 (98% Ta), 217 (100% Ta), 365 (92% Al), 365 (92% Al), 579 (×2, 97% C), 579 (×2, 97% C), 627 (95% C), 627 (95% C), 668 (×2, 98% C), 669 (97% C), 669 (97% C), 669 (×2, 97% C), 670 (×2, 98% C), 671 (×2, 97% C), 700 (100% C), 701 (100% C).", "Each element's frequency in cm⁻¹, if one of its atoms moved in every primitive cell, all in step, with the other atoms held, as a root mean square over sites and directions: Ta 155, Al 254 and C 641. That leaves out the forces between an atom and its own copies, the nearest 3.1 Å away, so an atom that moved alone could be far faster. The root mean square of all the frequencies at Γ, with the three acoustic ones as zero, is 417 cm⁻¹."]}, "run_times": {"this_calculation": ["Our DFT code, revPBE+D3 DFPT Γ-point phonons with their ground state (16 atoms, 768 k-points): 4.3 min on 16 vCPUs (AMD EPYC)."]}}